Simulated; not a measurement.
{"fragment": "H", "formula": "H", "covered_by": "F*, 6 in the cell, or 4.8 a nm²", "face": "tetragonal WSi₂(112)", "about": "Part of a network of reactions for the thermal atomic layer deposition of WSi2 on itself. The slab was cut from the crystal at rev-vdW-DF2's lattice (a = 3.226, c = 7.858 Å), and is 8.4 Å thick, with its lowest 57% of atoms held and Si outermost. In rev-vdW-DF2 it had the lowest surface energy of 19 endings of 9 low-index faces that aren't polar, each in its smallest cell, at chemical potentials midway between those of the film's equilibria with its two neighbouring solids. In rev-vdW-DF2's tests of this slab with Cl, CO and an adatom, a finer k-mesh than the energies' moved an energy of adsorption by up to 0.005 eV (0.3%), a wider cell (where the site was the same) by 0.04 eV (2.4%), and more held layers by 0.09 eV (5.5%), where the percentages are of those energies' mean size. Its outer atoms shift off their symmetric places, in patterns that lie within 0.02 eV a cell of one another. The film is taken to be this form of the crystal, though it may grow in another, or be amorphous.", "method": "Plane-wave PAW DFT in our DFT code. rev-vdW-DF2 made the structures and vibrations, from starts that learned potentials proposed, and r²SCAN+rVV10, optB88-vdW and RPBE are single points on those structures. optB88-vdW is close kin to rev-vdW-DF2, so their agreement shows little. RPBE has no dispersion, so it binds large fragments too weakly, to the slab and to each other. A star marks what is adsorbed. Energies are electronic, with no zero-point energy unless they say so. PET-MAD ran with D3 dispersion. The slab is W24Si60, with its lowest 48 atoms held, in a cell of 1.24 nm² by 22.5 Å, with a dipole correction. Its k-mesh is 2×2 shifted for structures and 3×3 for energies, which are extrapolated from a Gaussian smearing of 0.2 eV. Each energy had a search for lower electronic states. rev-vdW-DF2's also tested for a magnet, and the other methods have spin only where it found one. In a bond or a structure the slab's atoms are marked (s) and the layer's (l), and z is from the slab's highest atom under the layer alone. Atoms count as bonded within 1.22 times the sum of their covalent radii plus 0.1 Å, and hollows of different stacking aren't told apart. Wavenumbers are with the slab held still, so by the reduced mass the stretch of a bond to one of its atoms is too low, by up to about half where that atom is much the lighter. The layer is held still too, so the stretch of a heavy atom's bond to one of its light atoms can be several times too low. The layer's copies are spectators, and whatever the equation names is added to them. Every structure has that same count, which stay whole on the slab but are arranged anew, and its energy is taken against the layer alone, as its own search arranged it, which needn't be the lowest way. What is added can squeeze the spectators into the rest of a small cell, which can cost more than on a wide face at this coverage. Only a metal atom that is added, bare or in a complex, may bond to spectators, and not if one of its ligands is their like. Any other bond to one counts as another species, and so as another step. Whether such a layer would form, or last at a process's temperature, isn't tested here.", "the_layer_alone_in_rev-vdW-DF2": {"copies_by_their_bonds": {"F to 1 Si": 6}}, "known_errors": ["Against 9 binding energies of H, O and small molecules on Ru, Rh and Ir, derived from measurements, the mean absolute error was 0.33 eV (29% of the mean size) in rev-vdW-DF2, 0.49 (43%) in r²SCAN+rVV10, 0.33 (29%) in optB88-vdW and 0.29 (25%) in RPBE. In rev-vdW-DF2, all of them were too strong. RPBE's error is mostly that of NH₃ and two alkanes, which it binds too weakly or not at all. In rev-vdW-DF2, 7 differences between them of over 0.2 eV (0.61 on average) were 25% off, and 100% had the right sign. So rev-vdW-DF2 missed our pass mark (0.2 eV and 25%, with differences under 50% off and 85% right in sign). Trends between faces are barely tested. No measured case had a halogen, a precursor or a large ligand, or was on Mo or a compound.", "That check is of clean faces. Among spectators only two values were checked, water's binding among O on Ru and CO's barrier to burning among O on Rh (with 0.44 of a layer, against the measured 0.5), and the mean absolute error was 0.18 eV (20% of the mean size) in rev-vdW-DF2, 0.33 (37%) in r²SCAN+rVV10, 0.18 (21%) in optB88-vdW and 0.27 (30%) in RPBE. These are too few for a pass.", "A lower arrangement may exist. A fragment that is no step's reactant has seldom had such a start.", "Of 161 random states and tops on covered faces, a search twice as long from another seed found one lower by over 0.1 eV for 29 (18%), by 1.12 eV at most, and only a higher one for 25. It found one for 1 of the 2 that had none.", "In 14 random cases with no spin in the narrower cells, VASP's r²SCAN+rVV10 gave the saddles' heights over their two ends within 0.008 eV of this program's on average (1.0% of their mean size), and 0.04 eV at worst."], "search": "The learned potential PET-MAD relaxed 68 starts, and then 32 changes to the lowest. Some were set aside, as a spectator rose out of contact with the slab (6 starts). Another learned potential relaxed the lowest again. DFT relaxed 5 of the proposed structures.", "reaction": "0.5 H2(g) → H*", "its_energy_eV": {"covered": {"rev-vdW-DF2": -0.31, "r²SCAN+rVV10": -0.41, "optB88-vdW": -0.27, "RPBE": -0.19, "range": "0.22 eV, 75% of their mean size (0.14 eV without RPBE)", "signs": "agree"}, "clean": {"rev-vdW-DF2": -0.57, "r²SCAN+rVV10": -0.68, "optB88-vdW": -0.58, "RPBE": -0.52}}, "rise_from_the_clean_face_eV": {"rev-vdW-DF2": 0.26, "r²SCAN+rVV10": 0.27, "optB88-vdW": 0.31, "RPBE": 0.34, "range": "0.08 eV, 27% of their mean size (0.05 eV without RPBE)", "signs": "agree"}, "in_rev-vdW-DF2": {"bonded": "H to 1 W", "bonded_on_the_clean_face": "H to 1 Si", "bonds_to_the_slab_Å": {"H1–W(s)": [1.75]}, "bader_charge_e": -0.28, "work_function_eV": {"the_layer_alone": 6.13, "with_it": 6.09}, "wavenumbers_cm-1": "441 576 1840", "to_the_nearest_spectators_Å": ["H1–F(l) 2.35", "H1–F(l) 2.84", "H1–F(l) 5.09"], "structure_Å": "H1 0.00 0.00 0.50; W(s) 0.20 0.21 -1.22; F(l) -1.46 -1.48 1.60; F(l) 1.86 1.83 1.62; F(l) -4.62 1.83 1.61"}, "run_times": ["a search for a fragment's layers with the learned potential PET-MAD (113 atoms): 4,293 s on 16 vCPUs (AMD EPYC).", "anneals by molecular dynamics, and relaxations with a learned potential, and not DFT (90 atoms): 94 s on one shared H100.", "relaxations with a learned potential, and not DFT, 2 runs (90 to 91 atoms): 1 to 2 s each on one shared H100.", "rev-vdW-DF2 relaxation of a slab in our DFT code, 7 runs (90 to 91 atoms): 49 to 168 s each on 16 vCPUs (AMD EPYC, Intel Xeon).", "rev-vdW-DF2 single point on a slab in our DFT code, with a search for lower electronic states, 4 runs (90 to 91 atoms): 34 to 382 s each on 16 vCPUs (AMD EPYC, Intel Xeon).", "a search for a fragment's poses with the learned potential PET-MAD (85 atoms): 98 s on 16 vCPUs (AMD EPYC).", "a search for a fragment's poses among spectators with the learned potential PET-MAD (91 atoms): 214 s on 16 vCPUs (Intel Xeon).", "r²SCAN+rVV10 single point on a slab in our DFT code, with a search for lower electronic states, 2 runs (90 to 91 atoms): 155 to 163 s each on 16 vCPUs (AMD EPYC, Intel Xeon).", "optB88-vdW single point on a slab in our DFT code, with a search for lower electronic states, 2 runs (90 to 91 atoms): 33 to 57 s each on 16 vCPUs (AMD EPYC, Intel Xeon).", "RPBE single point on a slab in our DFT code, with a search for lower electronic states, 2 runs (90 to 91 atoms): 35 to 78 s each on 16 vCPUs (AMD EPYC, Intel Xeon).", "rev-vdW-DF2 force constants of an adsorbate by finite differences in our DFT code (91 atoms): 107 s on 16 vCPUs (Intel Xeon)."]}